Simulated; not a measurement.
{"material": "amorphous SiO₂/largely crystalline HfO₂ with an oxide layer of 75% Rb and 25% Ta", "family": "dipole layers between amorphous silica and largely crystalline hafnia", "design": {"dopant": "Ta", "codopant": "Rb", "share": 75}, "added_cations_1e14_per_cm2": {"Rb": 5.44, "Ta": 1.81}, "method": "Learned potentials made this structure. NEP89 quenched the two films, and PET-MAD relaxed them, and then, with every mass set to 25 u, melted the middle of the stack at 5000 K, held it at 3200 K for 4.5 ps, cooled it to 1400 K in 9 ps and then to 100 K, and relaxed it. r²SCAN at 500 eV (PAW, Γ point, dipole correction) then relaxed it for up to 12 steps, towards 0.12 eV/Å. Atoms tagged 0 stayed where the potentials put them, and those tagged 2 moved as one body. The undoped stacks' and crystalline oxides' values were calculated beforehand in the DFT code, with the same PAW files. A threshold shift is the vacuum step of a blank, which is the same stack with a layer of HfO₂, less this stack's.", "check_against_measurements": "This method missed its check: for six elements, differences between mean shifts were 0.32 V off, where 0.25 was allowed and predicting no change gives 0.44. That supports a large change's direction, and not its size. The other quantities are unchecked. No measured shift was compared for Rb.", "limits": "There is no silicon channel, gate metal or fixed charge, and the layer was put at the interface by hand. The potentials have no explicit long-range electrostatics. PET-MAD's energies favour large dipoles more than r²SCAN's do, so it probably exaggerates differences between layers. The slab's free faces can set its gap. The melt's height is fixed by an assumed volume for each oxide, which the added thickness mostly repeats.", "note": "This is one small glass. Its step scatters from glass to glass by 0.6 to 1.2 V, depending on the layer, so only the mean of many is a prediction. A state's shares are as the DFT code divides it among the atoms, and another division would give other shares.", "zero_of_the_shifts": "The blank only adds HfO₂ to HfO₂, which should shift nothing, yet its vacuum step lies 0.26 ± 0.05 V from that of the stack with no layer, for an unknown cause. So the zero of these shifts is unsure by about that much, and those from the blank were mostly more negative than the measured ones.", "threshold_shift_of_all_cells_V": {"mean": -1.514, "standard_error": 0.102, "cells": 122, "mean_from_the_stack_with_no_layer": -1.242}, "r2SCAN": {"vacuum_step_hafnia_less_silica_eV": 1.449, "slab_gap_eV": 2.864, "highest_filled_state_shares": {"O": 0.96, "Si": 0.0, "Hf": 0.04, "Rb": 0.0, "Ta": 0.0}, "lowest_empty_state_shares": {"O": 0.7, "Si": 0.23, "Hf": 0.0, "Rb": 0.07, "Ta": 0.0}, "threshold_shift_V": -2.223, "largest_force_left_eV_per_angstrom": 0.093, "dopants": {"Rb": {"effective_coordination_number": 5.13, "oxygen_bond_angstrom": 2.879, "share_of_its_oxygens_on_Si": 0.28, "share_of_its_oxygens_on_Hf": 0.68}, "Ta": {"effective_coordination_number": 4.33, "oxygen_bond_angstrom": 1.901, "share_of_its_oxygens_on_Si": 0.0, "share_of_its_oxygens_on_Hf": 0.78}}, "Si_O_Si_bridges": 47, "oxygens_on_one_Si": 2, "O_O_bonds": 0}, "structure_from_the_learned_potentials": {"cell_angstrom": [10.5, 10.5, 30.0], "elements": "O O O O O O Si O O O O Si O Si O O O O O O Si Si O O O Si O O Si Si O O Si O O O Si Si O O O Si O Si O Si O O O O O Si Si Si O O Si Si O Si O Si O Si O O O Si O O O Si O O O Hf O O O Hf Hf Hf O O O Hf Hf O O O O O O O O O O O Hf O O Hf O Hf O Hf O O Hf Hf O O Hf O O Hf Hf Hf O O O O O Hf Hf Hf O O O O O O Hf O O O Hf Hf O O Hf Hf O O Rb O Rb Rb Rb O O Rb O O Ta Rb O O Ta O", "tags": "1000110101101101010001000110101111010011010010111001100011011011001000101211222212112122121222211111122121122121211221122221211112122112111222121111111111111111", "positions_angstrom": [[0.186, 5.462, 12.747], [0.661, 9.747, 8.4], [6.392, 0.08, 6.135], [7.056, 6.276, 8.025], [9.184, 1.097, 12.017], [6.575, 4.409, 9.87], [3.548, 4.322, 8.647], [0.95, 0.276, 13.173], [1.014, 5.761, 5.777], [2.277, 8.678, 10.352], [6.427, 7.606, 13.472], [2.032, 4.522, 6.076], [3.803, 6.973, 11.798], [6.467, 9.284, 10.18], [0.21, 8.219, 6.282], [8.61, 2.067, 9.681], [8.786, 9.761, 7.125], [3.64, 5.397, 9.824], [6.623, 9.384, 8.549], [3.448, 2.837, 9.294], [7.683, 5.137, 8.956], [3.579, 8.534, 11.324], [4.848, 4.446, 7.677], [6.923, 8.059, 6.199], [3.56, 4.6, 5.424], [10.338, 6.025, 9.72], [5.024, 4.513, 11.977], [0.083, 6.417, 8.188], [1.666, 10.01, 9.636], [8.781, 2.547, 8.149], [7.224, 8.026, 10.902], [2.53, 4.646, 12.141], [1.786, 9.417, 13.549], [3.193, 9.354, 12.679], [0.452, 0.403, 6.022], [0.68, 2.784, 12.13], [10.4, 6.648, 6.578], [6.131, 1.59, 6.702], [0.643, 4.696, 10.255], [8.946, 7.462, 12.82], [1.228, 3.154, 5.627], [0.969, 4.347, 11.818], [7.602, 1.926, 7.262], [0.953, 1.858, 6.588], [0.176, 7.205, 10.781], [5.069, 4.354, 6.071], [8.768, 5.772, 9.952], [4.91, 9.123, 10.627], [7.101, 2.753, 11.784], [2.431, 1.623, 7.197], [10.278, 2.245, 7.642], [0.321, 1.19, 11.991], [7.946, 1.54, 11.045], [3.51, 1.493, 8.39], [5.62, 2.829, 5.75], [5.017, 1.381, 7.856], [7.389, 7.154, 12.324], [6.565, 4.281, 11.489], [8.871, 6.285, 6.092], [3.768, 5.393, 11.424], [0.884, 0.539, 10.62], [7.275, 6.494, 6.433], [7.377, 5.502, 12.148], [10.444, 7.064, 12.383], [2.263, 4.556, 7.688], [8.531, 4.134, 8.017], [7.021, 0.215, 10.824], [10.399, 9.663, 6.954], [6.222, 5.468, 5.678], [3.064, 0.186, 9.199], [0.952, 8.058, 13.145], [7.186, 9.444, 7.014], [9.128, 8.753, 18.972], [4.026, 10.268, 24.564], [2.3, 8.828, 18.824], [5.899, 10.041, 20.626], [9.263, 2.621, 22.562], [7.523, 7.828, 24.518], [7.528, 10.27, 24.566], [5.774, 3.869, 24.146], [0.656, 1.766, 18.763], [7.525, 1.21, 23.041], [4.087, 8.959, 20.567], [6.065, 8.718, 18.932], [4.024, 2.575, 24.513], [9.212, 10.14, 20.527], [4.029, 6.455, 23.04], [9.276, 0.091, 22.752], [1.228, 3.596, 19.403], [4.023, 5.018, 24.572], [0.648, 6.22, 20.857], [2.269, 2.615, 22.561], [0.529, 5.015, 24.576], [9.271, 7.869, 22.561], [5.778, 0.092, 22.749], [6.079, 3.31, 19.445], [9.273, 0.685, 15.604], [4.24, 8.386, 17.193], [2.362, 10.095, 20.511], [7.359, 5.999, 20.931], [2.349, 6.275, 18.806], [5.778, 9.12, 24.138], [5.772, 2.618, 22.558], [2.191, 5.008, 20.391], [7.524, 5.02, 24.576], [7.606, 7.328, 19.448], [2.594, 0.926, 18.963], [0.519, 2.573, 24.517], [9.273, 3.87, 24.151], [4.082, 7.577, 19.065], [5.777, 5.339, 22.756], [0.517, 1.029, 20.758], [7.526, 6.458, 23.046], [5.512, 0.646, 18.939], [9.234, 6.343, 18.736], [2.279, 9.117, 24.139], [0.53, 6.452, 23.044], [2.598, 9.845, 16.986], [4.089, 0.963, 20.986], [2.285, 7.864, 22.554], [7.518, 2.576, 24.519], [4.033, 7.826, 24.512], [9.277, 5.342, 22.764], [9.566, 9.737, 17.158], [4.025, 1.206, 23.039], [5.888, 10.016, 17.288], [7.64, 9.146, 16.617], [4.242, 0.289, 16.387], [7.589, 8.852, 20.865], [0.534, 7.823, 24.51], [9.351, 0.665, 18.728], [2.277, 5.337, 22.754], [9.276, 9.121, 24.144], [7.534, 0.853, 20.954], [3.812, 2.996, 17.744], [0.527, 10.264, 24.569], [5.617, 4.943, 20.488], [0.426, 7.519, 19.156], [3.848, 3.73, 20.505], [2.274, 0.089, 22.75], [0.525, 1.205, 23.043], [2.275, 3.868, 24.146], [0.893, 0.435, 17.166], [5.778, 7.867, 22.554], [4.138, 7.203, 14.746], [2.164, 9.308, 15.08], [8.969, 3.861, 20.201], [8.078, 6.314, 15.699], [1.086, 4.86, 16.766], [7.976, 3.457, 15.239], [4.004, 6.225, 20.867], [5.01, 2.718, 15.328], [5.761, 6.208, 18.898], [9.855, 2.915, 17.513], [8.491, 2.174, 16.398], [7.457, 10.127, 13.877], [0.534, 9.025, 20.58], [0.351, 8.21, 17.13], [4.419, 2.308, 19.277], [6.866, 1.318, 16.815]]}, "structure_after_r2SCAN": {"cell_angstrom": [10.5, 10.5, 30.0], "elements": "O O O O O O Si O O O O Si O Si O O O O O O Si Si O O O Si O O Si Si O O Si O O O Si Si O O O Si O Si O Si O O O O O Si Si Si O O Si Si O Si O Si O Si O O O Si O O O Si O O O Hf O O O Hf Hf Hf O O O Hf Hf O O O O O O O O O O O Hf O O Hf O Hf O Hf O O Hf Hf O O Hf O O Hf Hf Hf O O O O O Hf Hf Hf O O O O O O Hf O O O Hf Hf O O Hf Hf O O Rb O Rb Rb Rb O O Rb O O Ta Rb O O Ta O", "tags": "1000110101101101010001000110101111010011010010111001100011011011001000101211222212112122121222211111122121122121211221122221211112122112111222121111111111111111", "positions_angstrom": [[0.167, 5.455, 12.722], [0.661, 9.747, 8.4], [6.392, 0.08, 6.135], [7.056, 6.276, 8.025], [9.137, 1.07, 11.987], [6.569, 4.421, 9.862], [3.548, 4.322, 8.647], [0.892, 0.26, 13.134], [1.014, 5.761, 5.777], [2.264, 8.696, 10.369], [6.394, 7.758, 13.392], [2.032, 4.522, 6.076], [3.754, 6.966, 11.814], [6.446, 9.299, 10.186], [0.21, 8.219, 6.282], [8.6, 2.064, 9.67], [8.786, 9.761, 7.125], [3.628, 5.407, 9.814], [6.623, 9.384, 8.549], [3.448, 2.837, 9.294], [7.683, 5.137, 8.956], [3.557, 8.534, 11.36], [4.848, 4.446, 7.677], [6.923, 8.059, 6.199], [3.56, 4.6, 5.424], [10.336, 6.023, 9.724], [5.0, 4.511, 11.949], [0.083, 6.417, 8.188], [1.66, 10.02, 9.646], [8.781, 2.547, 8.149], [7.254, 8.059, 10.852], [2.505, 4.609, 12.105], [1.738, 9.427, 13.57], [3.162, 9.363, 12.706], [0.452, 0.403, 6.022], [0.621, 2.777, 12.116], [10.4, 6.648, 6.578], [6.131, 1.59, 6.702], [0.622, 4.677, 10.233], [8.944, 7.476, 12.79], [1.228, 3.154, 5.627], [0.937, 4.332, 11.804], [7.602, 1.926, 7.262], [0.953, 1.858, 6.588], [0.186, 7.199, 10.774], [5.069, 4.354, 6.071], [8.766, 5.78, 9.944], [4.891, 9.103, 10.639], [7.104, 2.79, 11.766], [2.431, 1.623, 7.197], [10.278, 2.245, 7.642], [0.268, 1.182, 11.973], [7.91, 1.554, 11.035], [3.51, 1.493, 8.39], [5.62, 2.829, 5.75], [5.017, 1.381, 7.856], [7.381, 7.226, 12.308], [6.552, 4.318, 11.491], [8.871, 6.285, 6.092], [3.74, 5.392, 11.425], [0.858, 0.569, 10.588], [7.275, 6.494, 6.433], [7.323, 5.574, 12.12], [10.438, 7.061, 12.382], [2.263, 4.556, 7.688], [8.531, 4.134, 8.017], [6.946, 0.262, 10.791], [10.399, 9.663, 6.954], [6.222, 5.468, 5.678], [3.064, 0.186, 9.199], [0.957, 8.035, 13.153], [7.186, 9.444, 7.014], [8.823, 9.18, 18.953], [3.7, 10.745, 24.524], [1.968, 9.198, 18.796], [5.597, 10.47, 20.622], [8.936, 3.098, 22.523], [7.196, 8.305, 24.479], [7.202, 10.748, 24.527], [5.447, 4.346, 24.107], [0.375, 2.149, 18.7], [7.199, 1.687, 23.002], [3.758, 9.406, 20.548], [5.741, 9.14, 18.94], [3.698, 3.052, 24.474], [8.898, 10.586, 20.496], [3.702, 6.932, 23.001], [8.949, 0.568, 22.713], [0.944, 3.973, 19.38], [3.696, 5.495, 24.532], [0.31, 6.632, 20.807], [1.942, 3.092, 22.521], [0.202, 5.492, 24.536], [8.944, 8.346, 22.521], [5.451, 0.569, 22.709], [5.767, 3.736, 19.429], [8.982, 1.023, 15.499], [3.964, 8.792, 17.212], [2.026, 10.505, 20.497], [7.044, 6.431, 20.895], [2.04, 6.649, 18.797], [5.452, 9.597, 24.099], [5.445, 3.095, 22.518], [1.866, 5.407, 20.4], [7.197, 5.497, 24.536], [7.274, 7.758, 19.424], [2.287, 1.283, 18.89], [0.192, 3.05, 24.477], [8.946, 4.347, 24.111], [3.752, 7.983, 19.094], [5.451, 5.816, 22.717], [0.202, 1.458, 20.698], [7.199, 6.935, 23.006], [5.21, 1.076, 18.921], [8.882, 6.759, 18.699], [1.953, 9.594, 24.099], [0.203, 6.929, 23.004], [2.333, 10.204, 16.985], [3.747, 1.434, 20.932], [1.958, 8.341, 22.514], [7.192, 3.054, 24.479], [3.706, 8.303, 24.472], [8.95, 5.82, 22.724], [9.26, 10.104, 17.124], [3.699, 1.683, 22.999], [5.594, 10.417, 17.295], [7.312, 9.506, 16.586], [3.969, 0.67, 16.34], [7.281, 9.288, 20.835], [0.208, 8.3, 24.471], [9.052, 1.094, 18.656], [1.951, 5.814, 22.714], [8.95, 9.598, 24.104], [7.217, 1.295, 20.904], [3.491, 3.405, 17.713], [0.2, 10.741, 24.53], [5.303, 5.37, 20.489], [0.096, 7.908, 19.135], [3.538, 4.166, 20.474], [1.947, 0.566, 22.71], [0.198, 1.682, 23.004], [1.948, 4.346, 24.107], [0.594, 0.755, 17.087], [5.452, 8.344, 22.514], [4.25, 7.438, 14.926], [2.052, 9.416, 15.105], [8.665, 4.287, 20.112], [8.302, 6.562, 15.888], [1.279, 5.018, 16.769], [7.717, 3.762, 15.132], [3.68, 6.656, 20.842], [4.78, 3.116, 15.385], [5.43, 6.623, 18.886], [9.662, 3.308, 17.365], [8.258, 2.521, 16.321], [7.074, 10.391, 13.93], [0.216, 9.446, 20.538], [-0.032, 8.539, 17.068], [4.123, 2.737, 19.269], [6.626, 1.694, 16.79]]}, "run_times": ["melt and quench of 2 cells with the learned potential PET-MAD, 64 runs (160 atoms): 2,483 to 6,581 s each on 4 vCPUs (AMD EPYC, Intel Xeon).", "r²SCAN relaxation, 122 runs (160 atoms): 119 to 1,539 s each on 16 vCPUs (AMD EPYC, Intel Xeon).", "HSE06 single point, 3 runs (160 atoms): 380 to 467 s each on 16 vCPUs (AMD EPYC)."]}